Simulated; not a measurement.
{"series": "ZnO with 32 Mg on cation sites, in a cell of 48 formula units, as a film", "what_changes": "the strain", "about": "These values are gathered from the members' own records, and the series may have further members that aren't given here. A pair of members is compared in the methods that have both. The methods disagree on it if two put it in opposite orders, each by more than any stated margin, and it's otherwise too close to tell if one is within that margin. Signs are counted likewise. A percentage is null where the mean size is within the margin. Agreement between methods doesn't show that they're right.", "quantities": [{"quantity": "the wurtzite phase's gap, in eV", "methods_and_checks": ["DFT, from structures that the learned potential PET-MAD proposed. Each semilocal functional has its own relaxations, and any other method is a single point on those of r²SCAN+rVV10. A film is a bulk cell, strained from its own composition's stress-free wurtzite phase. The gap counts a defect's level. The nearest checks against measurements follow. The HSE06 gap, against AlScN, AlBN, AlYN and ZnMgO films: 12% off on 13 values (mark 10%); the changes are 39% off; 7 of 8 go the right way. This missed our marks."], "members": [{"member": "-3%", "r²SCAN+rVV10": 2.94, "r²SCAN": 2.98, "PBEsol": 2.31, "LDA": 2.45, "HSE06": 4.19}, {"member": "-2%", "r²SCAN+rVV10": 2.95, "r²SCAN": 2.99, "PBEsol": 2.32, "LDA": 2.46, "HSE06": 4.2}, {"member": "-1%", "r²SCAN+rVV10": 2.95, "r²SCAN": 2.99, "PBEsol": 2.33, "LDA": 2.47, "HSE06": 4.2}, {"member": "0%", "r²SCAN+rVV10": 2.92, "r²SCAN": 2.96, "PBEsol": 2.29, "LDA": 2.44, "HSE06": 4.13}, {"member": "1%", "r²SCAN+rVV10": 2.88, "r²SCAN": 2.91, "PBEsol": 2.24, "LDA": 2.39, "HSE06": 4.07}, {"member": "2%", "r²SCAN+rVV10": 2.85, "r²SCAN": 2.87, "PBEsol": 2.2, "LDA": 2.36, "HSE06": 4.02}, {"member": "3%", "note": "No value, as the wurtzite phase flattened into the non-polar layered structure."}], "agreement": {"margin": 0.03, "all methods": {"on_each_member's_sign": {"agree": 6, "disagree": 0}, "on_each_pair's_order": {"agree": 8, "disagree": 0, "too_close_to_tell": 7}}, "r²SCAN against r²SCAN+rVV10": {"on_each_member's_sign": {"agree": 6, "disagree": 0}, "on_each_pair's_order": {"agree": 8, "disagree": 0, "too_close_to_tell": 7}, "mean_difference": 0.035, "mean_absolute_difference_as_percent_of_the_mean_size": 1.2, "mean_absolute_difference_in_changes_between_members_as_percent_of_their_mean_size": 17.8}, "PBEsol against r²SCAN+rVV10": {"on_each_member's_sign": {"agree": 6, "disagree": 0}, "on_each_pair's_order": {"agree": 8, "disagree": 0, "too_close_to_tell": 7}, "mean_difference": -0.633, "mean_absolute_difference_as_percent_of_the_mean_size": 21.7, "mean_absolute_difference_in_changes_between_members_as_percent_of_their_mean_size": 24.7}, "LDA against r²SCAN+rVV10": {"on_each_member's_sign": {"agree": 6, "disagree": 0}, "on_each_pair's_order": {"agree": 8, "disagree": 0, "too_close_to_tell": 7}, "mean_difference": -0.487, "mean_absolute_difference_as_percent_of_the_mean_size": 16.7, "mean_absolute_difference_in_changes_between_members_as_percent_of_their_mean_size": 11.0}, "HSE06 against r²SCAN+rVV10": {"on_each_member's_sign": {"agree": 6, "disagree": 0}, "on_each_pair's_order": {"agree": 8, "disagree": 0, "too_close_to_tell": 7}, "mean_difference": 1.22, "mean_absolute_difference_as_percent_of_the_mean_size": 41.9, "mean_absolute_difference_in_changes_between_members_as_percent_of_their_mean_size": 84.9}}}, {"quantity": "the barrier to uniform reversal by the layered hexagonal structure, in meV per formula unit", "methods_and_checks": ["DFT, from structures that the learned potential PET-MAD proposed. Each semilocal functional has its own relaxations, and any other method is a single point on those of r²SCAN+rVV10. A film is a bulk cell, strained from its own composition's stress-free wurtzite phase. A barrier is its top over the starting state, so it leaves out the larger climb from any lower structure on the way. Barriers have no measured values. The nearest checks against measurements follow, for r²SCAN+rVV10. The steepest slope of a uniform reversal's energy against its polarisation, in stress-free cells, against alloy films' coercive fields: 4.0 times as large on 9 values (mark 50%). This missed our marks. In clamped AlScN it's 6 times. Films switch by nuclei and moving walls. That slope's relative changes, against those of coercive fields: the changes are 39% off; 12 of 14 go the right way. This met our marks."], "members": [{"member": "-3%", "r²SCAN+rVV10": 220.2, "r²SCAN": 241.0, "PBEsol": 216.3, "LDA": 207.3, "HSE06": 265.9}, {"member": "-2%", "r²SCAN+rVV10": 270.7, "r²SCAN": 277.0, "PBEsol": 262.2, "LDA": 272.2, "HSE06": 302.8}, {"member": "-1%", "r²SCAN+rVV10": 198.8, "r²SCAN": 206.9, "PBEsol": 195.5, "LDA": 199.8, "HSE06": 232.7}, {"member": "0%", "r²SCAN+rVV10": 134.8, "r²SCAN": 144.3, "PBEsol": 136.1, "LDA": 135.3, "HSE06": 169.7}, {"member": "1%", "r²SCAN+rVV10": 78.5, "r²SCAN": 88.8, "PBEsol": 83.5, "LDA": 78.7, "HSE06": 113.2}, {"member": "2%", "r²SCAN+rVV10": 29.7, "r²SCAN": 40.1, "PBEsol": 37.7, "LDA": 30.0, "HSE06": 62.5}, {"member": "3%", "note": "No value, as the wurtzite phase flattened into the non-polar layered structure."}], "agreement": {"margin": 2.0, "all methods": {"on_each_member's_sign": {"agree": 6, "disagree": 0}, "on_each_pair's_order": {"agree": 15, "disagree": 0}}, "r²SCAN against r²SCAN+rVV10": {"on_each_member's_sign": {"agree": 6, "disagree": 0}, "on_each_pair's_order": {"agree": 15, "disagree": 0}, "mean_difference": 10.9, "mean_absolute_difference_as_percent_of_the_mean_size": 7.0, "mean_absolute_difference_in_changes_between_members_as_percent_of_their_mean_size": 4.7}, "PBEsol against r²SCAN+rVV10": {"on_each_member's_sign": {"agree": 6, "disagree": 0}, "on_each_pair's_order": {"agree": 15, "disagree": 0}, "mean_difference": -0.233, "mean_absolute_difference_as_percent_of_the_mean_size": 3.2, "mean_absolute_difference_in_changes_between_members_as_percent_of_their_mean_size": 6.7}, "LDA against r²SCAN+rVV10": {"on_each_member's_sign": {"agree": 6, "disagree": 0}, "on_each_pair's_order": {"agree": 15, "disagree": 0}, "mean_difference": -1.57, "mean_absolute_difference_as_percent_of_the_mean_size": 1.8, "mean_absolute_difference_in_changes_between_members_as_percent_of_their_mean_size": 4.4}, "HSE06 against r²SCAN+rVV10": {"on_each_member's_sign": {"agree": 6, "disagree": 0}, "on_each_pair's_order": {"agree": 15, "disagree": 0}, "mean_difference": 35.7, "mean_absolute_difference_as_percent_of_the_mean_size": 23.0, "mean_absolute_difference_in_changes_between_members_as_percent_of_their_mean_size": 4.4}}}, {"quantity": "the barrier on the lowest free path found, in meV per formula unit", "methods_and_checks": ["DFT, from structures that the learned potential PET-MAD proposed. Each semilocal functional has its own relaxations, and any other method is a single point on those of r²SCAN+rVV10. A film is a bulk cell, strained from its own composition's stress-free wurtzite phase. A barrier is its top over the starting state, so it leaves out the larger climb from any lower structure on the way. On a free path the rows of atoms needn't reverse in step, so its barrier depends on the cell's size. The main method is r²SCAN+rVV10. The other methods have only the saddle that is highest in the main one. Barriers have no measured values. The nearest checks against measurements follow, for r²SCAN+rVV10. The steepest slope of a uniform reversal's energy against its polarisation, in stress-free cells, against alloy films' coercive fields: 4.0 times as large on 9 values (mark 50%). This missed our marks. In clamped AlScN it's 6 times. Films switch by nuclei and moving walls. That slope's relative changes, against those of coercive fields: the changes are 39% off; 12 of 14 go the right way. This met our marks."], "members": [{"member": "-3%", "r²SCAN+rVV10": 71.8, "r²SCAN": 66.9, "PBEsol": 64.1, "LDA": 70.3, "HSE06": 61.7}, {"member": "-2%", "r²SCAN+rVV10": 69.0, "r²SCAN": 64.5, "PBEsol": 62.0, "LDA": 67.9, "HSE06": 60.2}, {"member": "-1%", "r²SCAN+rVV10": 64.3, "r²SCAN": 60.4, "PBEsol": 58.0, "LDA": 63.4, "HSE06": 56.9}, {"member": "0%", "r²SCAN+rVV10": 59.2, "r²SCAN": 55.9, "PBEsol": 53.5, "LDA": 58.1, "HSE06": 53.2}, {"member": "1%", "r²SCAN+rVV10": 53.0, "r²SCAN": 50.8, "PBEsol": 48.3, "LDA": 52.0, "HSE06": 50.3}, {"member": "2%", "note": "Its rows are in step at its top.", "r²SCAN+rVV10": 29.6, "r²SCAN": 40.0, "PBEsol": 37.6, "LDA": 29.9, "HSE06": 62.4}, {"member": "3%", "note": "No value, as the wurtzite phase flattened into the non-polar layered structure."}], "agreement": {"margin": 2.0, "all methods": {"on_each_member's_sign": {"agree": 6, "disagree": 0}, "on_each_pair's_order": {"agree": 9, "disagree": 4, "too_close_to_tell": 2}}, "r²SCAN against r²SCAN+rVV10": {"on_each_member's_sign": {"agree": 6, "disagree": 0}, "on_each_pair's_order": {"agree": 15, "disagree": 0}, "mean_difference": -1.4, "mean_absolute_difference_as_percent_of_the_mean_size": 8.4, "mean_absolute_difference_in_changes_between_members_as_percent_of_their_mean_size": 31.8}, "PBEsol against r²SCAN+rVV10": {"on_each_member's_sign": {"agree": 6, "disagree": 0}, "on_each_pair's_order": {"agree": 15, "disagree": 0}, "mean_difference": -3.9, "mean_absolute_difference_as_percent_of_the_mean_size": 11.4, "mean_absolute_difference_in_changes_between_members_as_percent_of_their_mean_size": 32.6}, "LDA against r²SCAN+rVV10": {"on_each_member's_sign": {"agree": 6, "disagree": 0}, "on_each_pair's_order": {"agree": 15, "disagree": 0}, "mean_difference": -0.883, "mean_absolute_difference_as_percent_of_the_mean_size": 1.7, "mean_absolute_difference_in_changes_between_members_as_percent_of_their_mean_size": 3.7}, "HSE06 against r²SCAN+rVV10": {"on_each_member's_sign": {"agree": 6, "disagree": 0}, "on_each_pair's_order": {"agree": 9, "disagree": 4, "too_close_to_tell": 2}, "mean_difference": -0.367, "mean_absolute_difference_as_percent_of_the_mean_size": 19.5, "mean_absolute_difference_in_changes_between_members_as_percent_of_their_mean_size": 88.7}}}, {"quantity": "the polarisation that reverses by the layered hexagonal structure, in μC/cm²", "methods_and_checks": ["DFT, from structures that the learned potential PET-MAD proposed. Each semilocal functional has its own relaxations, and any other method is a single point on those of r²SCAN+rVV10. A film is a bulk cell, strained from its own composition's stress-free wurtzite phase. The nearest checks against measurements follow, for r²SCAN+rVV10. The polarisation, against the remanent one of AlScN, AlBN, AlYN, AlGdN, GaScN and ZnMgO films: 7% off on 15 values (mark 10%); the changes are 37% off; 6 of 6 go the right way. This met our marks."], "members": [{"member": "-3%", "r²SCAN+rVV10": 92.3, "r²SCAN": 92.0, "PBEsol": 91.8, "LDA": 94.3}, {"member": "-2%", "r²SCAN+rVV10": 87.8, "r²SCAN": 87.6, "PBEsol": 87.4, "LDA": 89.6}, {"member": "-1%", "r²SCAN+rVV10": 83.2, "r²SCAN": 83.1, "PBEsol": 82.9, "LDA": 84.9}, {"member": "0%", "r²SCAN+rVV10": 78.3, "r²SCAN": 78.4, "PBEsol": 78.2, "LDA": 79.9}, {"member": "1%", "r²SCAN+rVV10": 73.0, "r²SCAN": 73.5, "PBEsol": 73.0, "LDA": 74.4}, {"member": "2%", "r²SCAN+rVV10": 66.3, "r²SCAN": 67.6, "PBEsol": 66.9, "LDA": 67.5}, {"member": "3%", "note": "No value, as the wurtzite phase flattened into the non-polar layered structure."}], "agreement": {"margin": 0.3, "all methods": {"on_each_member's_sign": {"agree": 6, "disagree": 0}, "on_each_pair's_order": {"agree": 15, "disagree": 0}}, "r²SCAN against r²SCAN+rVV10": {"on_each_member's_sign": {"agree": 6, "disagree": 0}, "on_each_pair's_order": {"agree": 15, "disagree": 0}, "mean_difference": 0.217, "mean_absolute_difference_as_percent_of_the_mean_size": 0.5, "mean_absolute_difference_in_changes_between_members_as_percent_of_their_mean_size": 5.7}, "PBEsol against r²SCAN+rVV10": {"on_each_member's_sign": {"agree": 6, "disagree": 0}, "on_each_pair's_order": {"agree": 15, "disagree": 0}, "mean_difference": -0.117, "mean_absolute_difference_as_percent_of_the_mean_size": 0.4, "mean_absolute_difference_in_changes_between_members_as_percent_of_their_mean_size": 3.8}, "LDA against r²SCAN+rVV10": {"on_each_member's_sign": {"agree": 6, "disagree": 0}, "on_each_pair's_order": {"agree": 15, "disagree": 0}, "mean_difference": 1.62, "mean_absolute_difference_as_percent_of_the_mean_size": 2.0, "mean_absolute_difference_in_changes_between_members_as_percent_of_their_mean_size": 3.0}}}]}